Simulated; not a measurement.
{"formula": "CrV2Te4", "space_group": "C2/m", "property": "orbital make-up of the electronic states", "method": {"name": "r²SCAN, with Löwdin's projections of the states", "program": "our DFT code", "known_error": "In our tests on 61 crystals, our DFT code and VASP agreed within 0.05 eV on a centre and 1 point on a share nine times in ten, but another choice of orbitals often changes a share by 10 to 60% of itself, and typically moves a centre by 0.1 eV, or by 0.3 for an early metal's d and 0.7 for a metal's p."}, "notes": ["Our DFT code projects the states on free atoms' orbitals, made orthogonal by Löwdin's method, and our own script averages over energy, so counts and shares are approximate.", "A shell's centre is the mean energy of the middle 80% of its filled states, over all its element's atoms, and its marks are the means around their 10% and 90% points. Its count includes its share of the bonds, so a formally empty shell has one too.", "Energies are from the Fermi level, and states are counted down to −17 eV. A shell may have gaps between its marks, so its centre is a mean and needn't be a level. Weight in a distant band can pull a mark far out, and the centre too.", "Densities of states are of both spins, and are converged to about 5%, except beside narrow peaks and in dips. Those at the Fermi level are averaged over about 0.1 eV, so beside a steep edge they take in its tail.", "The rest of the states lies in shells that aren't named, such as most elements' outer s, or in no orbital, as between the atoms. Most metals' empty p shells aren't projected on, so their neighbours' counts and shares take in part of that weight.", "These states are calculated without spin–orbit coupling, which would split Te 5p.", "The remaining notes are on the crystal's structure and ground state.", "r²SCAN can give a metal moments that are too large, or that the real one lacks, and can choose the wrong order."], "structure": {"cell": {"a": 14.237, "b": 3.964, "c": 6.804, "beta": 116.13}, "sites": [["Cr", "2a", 0, 0, 0], ["V", "4i", 0.2592, 0, 0.3004], ["Te", "4i", 0.1125, 0, 0.4522], ["Te", "4i", 0.3618, 0, 0.0187]], "relaxed_in": "r²SCAN", "starting_structure": "a calculated one from the Materials Project"}, "values": {"filled_shells": {"Cr 3d": {"electrons_per_atom": 4.9, "centre_eV": -2.21, "lower_mark_eV": -4.0, "upper_mark_eV": -0.9}, "V 3d": {"electrons_per_atom": 3.8, "centre_eV": -1.63, "lower_mark_eV": -3.9, "upper_mark_eV": -0.4}, "Te 5s": {"electrons_per_atom": 1.8, "centre_eV": -11.52, "lower_mark_eV": -12.3, "upper_mark_eV": -9.3}, "Te 5p": {"electrons_per_atom": 4.5, "centre_eV": -3.18, "lower_mark_eV": -5.1, "upper_mark_eV": -1.4}}, "states_at_the_fermi_level_per_eV_per_atom": 0.38, "mean_states_per_eV_per_atom_in_ranges_from_the_fermi_level": {"−1.5 to 0 eV": 0.66, "−0.3 to 0 eV": 0.38, "0 to 0.3 eV": 0.4, "0 to 1.5 eV": 0.46}, "shares_at_the_fermi_level_percent": {"V 3d": 55, "Te 5p": 20, "Cr 3d": 18, "Te 5s": 3, "the rest": 4}, "states_at_the_fermi_level_per_eV_per_atom_of_its_element": {"Cr 3d": 0.48, "V 3d": 0.74, "Te 5s": 0.022, "Te 5p": 0.14}}, "ground_state": {"method": "r²SCAN", "program": "our DFT code", "energy_above_hull_meV_per_atom": 18, "magnetic_order": "ferromagnetic"}, "notes_on_the_results": {"notes": ["Within 1.5 eV of the Fermi level the density of states, per eV and atom and averaged over about 0.1 eV, is highest (1.05) at −1.00 eV. Within 1.5 eV of the Fermi level it is lowest (0.33) at +0.75 eV.", "The remaining notes are on the crystal's structure and ground state.", "Another structure of this formula, one from the Materials Project in space group Cm, lies 16 meV per atom below the crystal."]}, "run_times": {"this_property": ["Our DFT code, r²SCAN single point with density of states (7 atoms, 486 k-points, 3,179-point k-mesh for the density of states, spin-polarised): 1.7 min on 16 vCPUs (AMD EPYC)."]}}